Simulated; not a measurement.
{"property": "capture of carriers at a defect's level", "host": "crystalline InGaZnO₄, with Ga and Zn ordered in rows", "formula": "InGaZnO4", "space_group": "P2/m", "defect": "Ag on a site of Ga", "symbol": "Ag_Ga", "level": "(0/-1)", "series": ["Capture at the levels of Ag_Ga in crystalline InGaZnO₄, with Ga and Zn ordered in rows", "Capture at the (0/-1) level of Ag_Ga in crystalline InGaZnO₄, with Ga and Zn ordered in rows, alone and with a neighbouring defect", "Capture at the (0/-1) level of defects on a site of Ga in crystalline InGaZnO₄, with Ga and Zn ordered in rows", "Capture at the (0/-1) level of Ag on a cation's site, in several hosts"], "method": "Every value is calculated by DFT, and not measured, in our plane-wave PAW DFT code. Each is under its method's name: the screened hybrid HSE06; DD-r²SCAN, which is r²SCAN with a share of 1/ε∞ = 0.247 of unscreened exact exchange; the middle-range hybrid HISS; or plain r²SCAN, whose gap is too narrow. The cell has 168 sites, on r²SCAN's lattice, with one mean-value k-point and smooth cutoffs centred on 510 eV (HSE06 and HISS) and 540 eV (DD-r²SCAN and r²SCAN). Each charge's start came from a search of many sites, shapes and spins in r²SCAN and HSE06. HSE06 relaxed those starts. To find two states that a downhill path joins, one charge's structure is then given the other charge and relaxed. Each method relaxed both states at those spins, and followed each along the line through the minima, with closed shells kept unpolarised. Lower electronic states were searched for at both minima's structures, and not at the other points. The points take a looser SCF tolerance than the default, which moved a test's energy by under 0.2 meV. Where the carrier leaves its orbital on the defect, the difference of the two curves is extended as a straight line. Levels have Kumagai and Oba's correction (Phys. Rev. B 89, 195205), and count from that method's own band edges. The ions beyond the cell are added, as a second vibration that a point charge displaces, to the relaxation energies, Huang–Rhys factors, light, barriers and cross-sections. Cross-sections follow Alkauskas, Yan and Van de Walle (Phys. Rev. B 90, 075202), on each method's anharmonic curves. All take HSE06's electron–phonon coupling with the bands within 26 meV of the edge, uncorrected for the cell's charge, and a point charge's Sommerfeld factor at HSE06's harmonic mean mass. That analysis is by our own code. There is no spin–orbit coupling, dispersion term, vibrational entropy or narrowing of the gap by vibrations.", "lab_check": {"result": "This kind missed most of the marks that were set before it was compared with measurements. Only its levels passed. The figures are HSE06's, mostly for Si, Ge and GaN, and no gate oxide or silicon nitride was checked.", "levels": "Passed in HSE06 and DD-r²SCAN, and missed in the other two. 55 of 57 were found, and missed by 0.13 eV on average (10% of the gap), and by up to 0.67. DD-r²SCAN's missed by 0.13, HISS's by 0.18 and r²SCAN's by 0.28. Differences within a host missed by 0.14 eV, which is 90% of their mean size, though those over 0.2 eV had the right sign in 93% of pairs. The only three in oxides (Ga₂O₃ and ZnO) were all about 0.4 eV too shallow (34 to 71% of their depth). HSE06's gaps of GaN and AlN are 8% too narrow, and the other hybrids' 5 to 16% too wide. Oxides' gaps may be further off.", "relaxation_energies": "Missed. 20 were too large by 0.17 eV on average (53% of the measured mean), as an offset and not a factor, and the other hybrids' were larger still. In GaN about 0.07 eV of that comes from how the measured ones are defined. Changes within a host were good to 28%, and those over 0.1 eV had the right sign in 96% of pairs. Ten phonon energies were 37% too low, largely as they leave out the ions beyond the cell.", "light": "Missed. All 16 energies were too low, by 0.45 eV on average (17%; DD-r²SCAN's missed by 12% and HISS's by 11%) and by up to 1.3 in ZnO, though changes over 0.2 eV within a host all had the right sign. Ten widths in GaN were within 11% on average, but their order was unreliable.", "cross_sections": "Missed badly. 30 of 44 got a value. The 16 that release under three times their relaxation energy were off by a median factor of 10, and by up to 10⁵. The other 14 were off by a median factor of about 6,000, and by up to 10¹⁰ or more, nearly all too low, as were all 7 at attractive centres.", "barriers": "Missed. The cross-sections' own had a value for only 11, which missed by 0.02 eV on average, or as much as their size. Of the 16 classical barriers on the curves, 8 were under 0.1 eV, and the rest were 0.12 to 2.3 eV. So a high barrier or a small cross-section here doesn't show that the real capture is slow."}, "known_error": "A random sample, of 69 levels of 25 defects, was repeated in HSE06 in a cell about twice as large, at one k-point. In gaps over 2 eV the levels moved by 0.3% of the gap on average, the relaxation energies by 1.5% of their mean and the barriers by 5% of theirs. In narrower gaps those were 1.3%, 7% and 27%, the last mostly in a few cases. Cross-sections typically moved under twofold, but at worst by over 10⁵ (in Ge). By the later, fuller set of those repeats, about one in nine distances between the minima, and one in seven Huang–Rhys factors, moved by 10% or more. Searching 26 crossings in all coordinates changed their barriers by about 20% of their mean, and lowered 5 by over 0.1 eV. In a small cell, VASP's HSE06 repeated 172 sums of the two relaxation energies to 0.3% of their mean in the wider gaps, and to 0.5% in the narrower. In one more it ended in another electronic state, and was 55% higher. A barrier that rests on an extended curve is rough. Searching 47 defects again, with three times the random moves, found a state that was over 0.1 eV lower at 5 of their 154 stable charges (3%), all in oxides.", "definitions": "Q is the mass-weighted distance along the straight line from the higher charge's minimum (x = 0) to the lower's (x = 1). A charge's relaxation energy is its energy at the other's structure above its own minimum. Its phonon energy is from the cell's curvature along Q about that minimum, and its Huang–Rhys factor counts the phonons in its relaxation. A barrier on the curves is the least classical energy at which the two states meet, with the carrier at its band's edge. Tunnelling or a crossing off the line can make a real activation energy far lower, and a repulsive centre's field adds to it. Marcus's is (released − λ)²/4λ, for the mean relaxation energy λ, where the two are within twofold. A capture is inverted if it releases more than the final charge's relaxation energy. Light's energies are vertical ones, between the level and that band's edge. They're given where they lie in the gap and both charges keep the carrier on the defect, and don't show that it glows. A width is at half height, for a Gaussian. It takes one vibration along the line for all those in the cell, and so is narrower than they would give wherever soft and stiff ones both take part. A cross-section is for direct capture by many phonons alone, into one final structure, and is the coefficient over √(3kT/m), with the density-of-states mass. It leaves out capture through excited or hydrogen-like states, other vibrations, Auger capture and light, so a real one can be far larger. The carrier is taken to be in its band, though many oxides trap holes by themselves. A host's atom between the sites, with an empty site beside it, has sometimes just swung aside by about 1 Å, with its bonds whole. A small v is a vacancy.", "band_gap_eV": {"HSE06": 3.02, "DD-r²SCAN": 4.08, "HISS": 4.04, "r²SCAN": 1.79}, "level_above_valence_band_eV": {"HSE06": 1.54, "DD-r²SCAN": 1.89, "HISS": 1.79, "r²SCAN": 0.91}, "distance_between_the_minima_u½Å": {"HSE06": 1.79, "DD-r²SCAN": 1.85, "HISS": 1.91, "r²SCAN": 1.64}, "longest_move_of_an_atom_Å": {"HSE06": 0.15, "DD-r²SCAN": 0.15, "HISS": 0.16, "r²SCAN": 0.13}, "part_of_each_relaxation_energy_from_ions_beyond_the_cell_eV": 0.26, "states": [{"charge": 0, "net_spin_μB": 0, "structure_in_HSE06": "One Ag lies on a 5-fold site of Ga, with 5 O at 1.97 to 2.15 Å.", "relaxation_energy_eV": {"HSE06": 0.89, "DD-r²SCAN": 0.93, "HISS": 1.03, "r²SCAN": 0.68}, "phonon_energy_meV": {"HSE06": 44, "DD-r²SCAN": 44, "HISS": 45, "r²SCAN": 40}, "Huang_Rhys_factor": {"HSE06": 18.0, "DD-r²SCAN": 19.0, "HISS": 21.0, "r²SCAN": 14.0}}, {"charge": -1, "net_spin_μB": 1, "structure_in_HSE06": "One Ag lies on a 5-fold site of Ga, with 5 O at 2.09 to 2.24 Å.", "relaxation_energy_eV": {"HSE06": 0.98, "DD-r²SCAN": 1.03, "HISS": 1.12, "r²SCAN": 0.79}, "phonon_energy_meV": {"HSE06": 41, "DD-r²SCAN": 41, "HISS": 42, "r²SCAN": 39}, "Huang_Rhys_factor": {"HSE06": 21.0, "DD-r²SCAN": 22.0, "HISS": 24.0, "r²SCAN": 17.0}}], "electron_capture": {"reaction": "Ag_Ga(0) + e⁻ → Ag_Ga(-1)", "centre": "neutral", "energy_released_eV": {"HSE06": 1.48, "DD-r²SCAN": 2.19, "HISS": 2.26, "r²SCAN": 0.88}, "barrier_on_the_curves_eV": {"HSE06": 0.06, "r²SCAN": 0.0}, "Marcus's_barrier_eV": {"HSE06": 0.08, "DD-r²SCAN": 0.38, "HISS": 0.33, "r²SCAN": 0.01}, "emitted_light_eV": {"HSE06": 0.5, "DD-r²SCAN": 1.17, "HISS": 1.14, "r²SCAN": 0.09}, "its_width_at_0_K_eV": {"DD-r²SCAN": 0.55, "HISS": 0.58}, "absorbed_light_that_frees_the_carrier_eV": {"HSE06": 2.37, "DD-r²SCAN": 3.12, "HISS": 3.28, "r²SCAN": 1.56}, "direct_multiphonon_cross_section_at_300_K_cm²": {"HSE06": 5.6e-16, "DD-r²SCAN": 2.1e-18, "HISS": 4.7e-18, "r²SCAN": 2.1e-15}, "its_range_among_the_hybrids_in_decades": 2.4, "in_HSE06": {"coupling_eV_per_u½Å": 0.024, "coupling_taken_at": "Ag_Ga(-1)", "Sommerfeld_factor_at_300_K": 1.0, "coefficient_at_300_K_cm³_per_s": 1.3e-08, "cross_section_cm²": {"150 K": 5.8e-16, "450 K": 6e-16}, "its_activation_energy_near_300_K_eV": 0.0}}, "hole_capture": {"reaction": "Ag_Ga(-1) + h⁺ → Ag_Ga(0)", "centre": "attractive", "energy_released_eV": {"HSE06": 1.54, "DD-r²SCAN": 1.89, "HISS": 1.79, "r²SCAN": 0.91}, "barrier_on_the_curves_eV": {"r²SCAN": 0.02}, "Marcus's_barrier_eV": {"HSE06": 0.1, "DD-r²SCAN": 0.21, "HISS": 0.12, "r²SCAN": 0.01}, "emitted_light_eV": {"HSE06": 0.65, "DD-r²SCAN": 0.96, "HISS": 0.76, "r²SCAN": 0.23}, "its_width_at_0_K_eV": {"HSE06": 0.47, "DD-r²SCAN": 0.48, "HISS": 0.5}, "absorbed_light_that_frees_the_carrier_eV": {"HSE06": 2.52, "DD-r²SCAN": 2.92, "HISS": 2.91, "r²SCAN": 1.7}, "doubts_on_the_cross_section": "An attractive centre often captures much faster through its hydrogen-like states.", "direct_multiphonon_cross_section_at_300_K_cm²": {"HSE06": 4.2e-18, "DD-r²SCAN": 1.4e-19, "HISS": 2.3e-18, "r²SCAN": 6.4e-17}, "its_range_among_the_hybrids_in_decades": 1.5, "in_HSE06": {"coupling_eV_per_u½Å": 0.0007, "coupling_taken_at": "Ag_Ga(0)", "Sommerfeld_factor_at_300_K": 18.0, "coefficient_at_300_K_cm³_per_s": 3.4e-11, "cross_section_cm²": {"150 K": 4.3e-18, "450 K": 5.3e-18}, "its_activation_energy_near_300_K_eV": 0.01}}, "agreement_between_methods": {"the_level_lies": {"in the gap's upper half": "HSE06 and r²SCAN", "in the gap's lower half": "DD-r²SCAN and HISS"}, "the_lower_barrier_on_the_curves_is": {"the electron's": "HSE06", "neither, within 0.05 eV or both too high": "DD-r²SCAN and r²SCAN", "the hole's": "HISS"}, "the_electron's_capture_is": {"inverted": "HSE06, DD-r²SCAN, HISS and r²SCAN"}, "the_hole's_capture_is": {"inverted": "HSE06, DD-r²SCAN, HISS and r²SCAN"}, "range_of_λ_among_the_hybrids_as_percent_of_its_mean": 14}, "atoms_in_HSE06": {"orbital_that_takes_the_carrier": "By Löwdin's projections at x = 0.5 and one k-point, which can make like atoms differ, it has 35% on Ag1 (mostly d), 16% on O2 (mostly p), 14% on O1 (mostly p), 8% on O5 (mostly p), 8% on O3 (mostly p) and 8% on O4 (mostly p), and 1% on the half of the atoms that is furthest from the defect.", "bonds_and_near_distances_that_change_most_Å_from_0_to_-1": ["O2–Ag1 1.984 → 2.152", "O1–Ag1 1.972 → 2.093", "O5–Ag1 2.148 → 2.236", "In3–O1 2.273 → 2.191", "O1–In2 2.242 → 2.163", "In1–O1 2.242 → 2.163"], "columns": "atom | place at x = 0, in Å from the defect's middle | move to x = 1, in Å | moments at x = 0 and 1, in μB | Bader charges likewise", "nearest_atoms": ["Ag1 | 0.00 0.00 0.00 | -0.01 -0.01 0.03 | 0.00 0.49 | 1.21 0.99", "O1 | 0.00 0.00 1.97 | -0.01 0.00 0.15 | 0.00 0.11 | -1.15 -1.24", "O2 | 0.05 0.03 -1.98 | 0.01 0.01 -0.14 | 0.00 0.16 | -1.13 -1.24", "O3 | 0.04 -2.13 -0.24 | 0.01 -0.07 -0.05 | 0.00 0.06 | -1.24 -1.29", "O4 | -1.82 1.11 -0.24 | -0.06 0.04 -0.04 | 0.00 0.06 | -1.24 -1.29", "O5 | 1.83 1.07 -0.34 | 0.06 0.03 -0.05 | 0.00 0.06 | -1.23 -1.28", "In1 | 0.00 -1.92 3.13 | 0.00 0.02 0.02 | 0.00 0.00 | 1.98 1.98", "In2 | -1.67 0.97 3.12 | 0.01 -0.01 0.03 | 0.00 0.00 | 1.98 1.98", "In3 | 1.69 0.98 3.13 | -0.03 -0.01 0.02 | 0.00 0.00 | 1.98 1.97"]}, "curves_in_HSE06": {"columns": "x | Q in u½Å | the cell's energy in eV above its own minimum, of Ag_Ga(0) | of Ag_Ga(-1). Brackets mark a point that the curve leaves out, as one charge's electrons are changing their state there or before it, and a dash one that wasn't obtained.", "points": ["-1.65 | -2.95 | 2.634 | –", "-1.26 | -2.25 | 1.428 | (3.745)", "-0.86 | -1.54 | 0.626 | 2.714", "-0.45 | -0.81 | 0.160 | 1.576", "0.00 | 0.00 | 0.000 | 0.715", "0.25 | 0.45 | 0.044 | 0.392", "0.50 | 0.90 | 0.170 | 0.170", "0.75 | 1.34 | 0.368 | 0.041", "1.00 | 1.79 | 0.629 | 0.000", "1.46 | 2.61 | 1.239 | 0.129", "1.99 | 3.57 | 2.097 | 0.581", "2.57 | 4.61 | (3.082) | 1.376", "3.21 | 5.76 | – | 2.561"]}, "host_crystal": {"primitive_cell_Å": ["6.6346 0.0248 0.0275", "-1.6479 2.8543 0.0000", "1.6985 0.9806 8.6074"], "supercell_matrix": [[-2, -3, 1], [0, 3, -1], [-1, -3, -1]], "nearest_image_Å": 13.2, "means_over_directions_in_r²SCAN": {"optical_permittivity": 4.05, "static_permittivity": 11.9, "mean_longitudinal_optical_phonon_meV": 70}, "masses_of_one_band_and_valley_in_HSE06": {"electron": {"density_of_states": 0.25, "harmonic_mean": 0.25}, "hole": {"density_of_states": 2.1, "harmonic_mean": 1.7}}}, "run_times": ["HSE06 relaxation and search for lower electronic states in our DFT code, 3 runs (168 atoms): 25 to 26 s each on one H100.", "HSE06 in our DFT code: both charges' relaxations, the points of both curves, and the searches for lower electronic states (168 atoms): 262 s on one H100.", "HSE06 relaxation of the perfect supercell, and band edges in the primitive cell, in our DFT code (168 atoms): 20 s on one H200.", "HSE06 electron–phonon couplings with the band edges in our DFT code (168 atoms): 156 s on one H100.", "DD-r²SCAN in our DFT code: both charges' relaxations, the points of both curves, and the searches for lower electronic states (168 atoms): 308 s on one H100.", "DD-r²SCAN relaxation of the perfect supercell, and band edges in the primitive cell, in our DFT code (168 atoms): 27 s on one H200.", "HISS in our DFT code: both charges' relaxations, the points of both curves, and the searches for lower electronic states (168 atoms): 306 s on one H100.", "HISS relaxation of the perfect supercell, and band edges in the primitive cell, in our DFT code (168 atoms): 41 s on one H200.", "r²SCAN in our DFT code: both charges' relaxations, the points of both curves, and the searches for lower electronic states (168 atoms): 1,813 s on 32 vCPUs (AMD EPYC 9755).", "r²SCAN relaxation of the perfect supercell, and band edges in the primitive cell, in our DFT code (168 atoms): 18 s on 32 vCPUs (AMD EPYC)."]}